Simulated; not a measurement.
{"formula": "Ti4Au3Al2", "space_group": "C2/m", "property": "orbital make-up of the electronic states", "method": {"name": "r²SCAN, with Löwdin's projections of the states", "program": "our DFT code", "known_error": "In our tests on 61 crystals, our DFT code and VASP agreed within 0.05 eV on a centre and 1 point on a share nine times in ten, but another choice of orbitals often changes a share by 10 to 60% of itself, and typically moves a centre by 0.1 eV, or by 0.3 for an early metal's d and 0.7 for a metal's p."}, "notes": ["Our DFT code projects the states on free atoms' orbitals, made orthogonal by Löwdin's method, and our own script averages over energy, so counts and shares are approximate.", "A shell's centre is the mean energy of the middle 80% of its filled states, over all its element's atoms, and its marks are the means around their 10% and 90% points. Its count includes its share of the bonds, so a formally empty shell has one too.", "Energies are from the Fermi level, and states are counted down to −12 eV, or −17 for Ti 3d and Al 3p. A shell may have gaps between its marks, so its centre is a mean and needn't be a level. Weight in a distant band can pull a mark far out, and the centre too.", "Densities of states are of both spins, and are converged to about 5%, except beside narrow peaks and in dips. Those at the Fermi level are averaged over about 0.1 eV, so beside a steep edge they take in its tail.", "The rest of the states lies in shells that aren't named, such as most elements' outer s, or in no orbital, as between the atoms. Most metals' empty p shells aren't projected on, so their neighbours' counts and shares take in part of that weight.", "These states are calculated without spin–orbit coupling, which would split Au 5d.", "The remaining notes are on the crystal's structure and ground state.", "r²SCAN can give a metal moments that are too large, or that the real one lacks, and can choose the wrong order."], "structure": {"cell": {"a": 9.96, "b": 4.404, "c": 6.99, "beta": 103.53}, "sites": [["Ti", "4i", 0.1117, 0, 0.6682], ["Ti", "4i", 0.3339, 0, 0.9983], ["Au", "2a", 0, 0, 0], ["Au", "4i", 0.4132, 0, 0.6266], ["Al", "4i", 0.2054, 0, 0.3022]], "relaxed_in": "r²SCAN", "starting_structure": "a calculated one from the Alexandria database"}, "values": {"filled_shells": {"Ti 3d": {"electrons_per_atom": 2.9, "centre_eV": -1.5, "lower_mark_eV": -5.1, "upper_mark_eV": -0.3}, "Au 5d": {"electrons_per_atom": 9.5, "centre_eV": -5.63, "lower_mark_eV": -6.6, "upper_mark_eV": -4.1}, "Al 3p": {"electrons_per_atom": 2.7, "centre_eV": -3.42, "lower_mark_eV": -7.1, "upper_mark_eV": -0.8}}, "states_at_the_fermi_level_per_eV_per_atom": 0.55, "mean_states_per_eV_per_atom_in_ranges_from_the_fermi_level": {"−1.5 to 0 eV": 0.79, "−0.3 to 0 eV": 0.63, "0 to 0.3 eV": 0.7, "0 to 1.5 eV": 0.93}, "shares_at_the_fermi_level_percent": {"Ti 3d": 73, "Al 3p": 8, "Au 5d": 5, "the rest": 14}, "states_at_the_fermi_level_per_eV_per_atom_of_its_element": {"Ti 3d": 0.91, "Au 5d": 0.09, "Al 3p": 0.19}}, "ground_state": {"method": "r²SCAN", "program": "our DFT code", "energy_above_hull_meV_per_atom": 87, "magnetic_order": "antiferromagnetic"}, "notes_on_the_results": {"notes": ["Within 1.5 eV of the Fermi level the density of states, per eV and atom and averaged over about 0.1 eV, is highest (1.33) at +1.00 eV. Within 1.5 eV of the Fermi level it is lowest (0.55) at the Fermi level."]}, "run_times": {"this_property": ["Our DFT code, r²SCAN single point with density of states (18 atoms, 192 k-points, 1,050-point k-mesh for the density of states, spin-polarised): 2.9 min on 16 vCPUs (AMD EPYC)."]}}